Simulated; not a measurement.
{"material": "amorphous Si₀.₉Hf₀.₁O₂ on monolayer WS₂", "family": "amorphous insulators on monolayer channels", "design": {"channel": "WS2", "host": "Si", "guest": "Hf", "share": 0.1, "nitrogen": 0}, "what": "one periodic stack of amorphous Si₀.₉Hf₀.₁O₂ and monolayer WS₂, with two interfaces", "formula": "Hf4W12H8O86S24Si37", "method": "A stack is periodic, with one perfect trigonal prismatic sheet of 12 formula units between the two faces of a film of the insulator. The film was melted and quenched alone by the learned potential PET-MAD, with every mass set to 25 u, and four hydrogens on each face, which extra anions balance (two H₂O in an oxide). Restraints kept it within 21 Å, the anions apart, and each hydrogen on an anion near its face. That potential, with D3's dispersion, laid the sheet on the film and set the stack's height. Then r²SCAN+rVV10 relaxed its atoms for up to about eight steps at Γ, and r²SCAN at one other k-point lined up the sheet and the film's middle by the potentials at their atoms. The insulator's edges are medians over 6 cells of the glass alone, which PET-MAD quenched and r²SCAN relaxed. They are from PBE0 with 1/ε∞ of exact exchange, in one snapshot of PET-MAD's zero-point and 300 K vibrations. The sheet is cut from the 2H crystal, as r²SCAN+rVV10 relaxes that. Its edges are the free sheet's in HSE06, each moved as spin–orbit coupling moves r²SCAN's. The code is our DFT code, but for the crystal, the spin–orbit shifts and the glass's ε∞, which are VASP's.", "check_against_measurements": {"summary": "This method failed its check, against 20 barriers for holes by photoemission on MoS₂ and WS₂ of one or more layers. A change of insulator was 1.31 eV off (root mean square), where 0.5 was allowed and predicting no change gives 1.28. The values were 1.0 eV off, and the worst, one each of TiO₂ and ZnO, 2.5 eV. Three changes of channel on silica were 0.95 eV off, against 0.57. Six conduction edges by internal photoemission were from 0.4 eV too low to 1.4 eV too high. These figures are from before hydrogen was tethered to the anions in the melt. The channel's gap, which the barrier for electrons subtracts, is unchecked, as are the density, the permittivity and the bonds.", "properties": {}}, "caveats": ["The barriers rest on the dipoles of the film's faces, which the potential and the assumed amount of hydrogen set, and the standard errors leave that out. The potential feels no long-range field, and nothing keeps a film unpolarised. So a stack's barriers are for the film's middle, between faces whose own can differ by 2 eV. An insulator that is grown on a sheet may meet it quite differently, and its screening of the sheet's gap isn't included.", "A stack has a gap if r²SCAN gives it over 0.3 eV at its one k-point. The others are averaged in, and the mean is unsound if they are the majority.", "By our own rule, a cell is partly crystallised if its cations' strongest Bragg peak is over half a perfect crystal's. Glassy ones have 0.15 to 0.4 of it, and some lie between.", "The hybrid's gaps of these glasses can miss those of real films by about 2 eV either way. Silica's is 9.9 eV against a measured 8.9 (Afanas'ev and Stesmans, 2000).", "The quick quench leaves defects in some films, such as molecules of water, or silicon with under four anions."], "against_photoemission": "This very pair wasn't compared. In the check's SiO₂ on monolayer WS₂, the barrier for holes is 0.97 eV above one group's measured value. In the check's SiO₂ on multilayer WS₂, the insulator's conduction edge over the channel's valence edge is 0.59 eV above one group's measured value, and the barrier for holes is 0.85 eV above one group's measured value. This design may miss by another amount.", "this_stack": {"electron_barrier_ev": 2.315, "hole_barrier_ev": 4.727, "r2scan_gap_at_one_k_point_ev": 2.484}, "mean_of_all_stacks": {"electron_barrier_ev": 2.865, "hole_barrier_ev": 4.177, "percent_with_a_gap": 87.5}, "partly_crystallised": false, "strongest_bragg_peak_of_the_cations": 0.187, "closest_pair_across_without_hydrogen": {"atoms": "S–O", "angstrom": 2.88}, "hydrogens_on_no_anion": 0, "oxygens_with_two_or_more_hydrogens": 0, "silicons_with_under_four_anions": 0, "quench_ps": 13.8, "structure_from_learned_potential": {"lattice_angstrom": [[10.97, 0.0, 0.0], [-5.485, 9.5, 0.0], [0.0, 0.0, 26.042]], "sites_fractional": [["W", 0.1553, 0.6613, 0.0644], ["S", 0.8214, 0.3262, 0.0053], ["S", 0.8233, 0.3297, 0.1251], ["W", 0.3223, 0.9947, 0.0649], ["S", 0.9891, 0.6621, 0.0044], ["S", 0.9893, 0.662, 0.1245], ["W", 0.1564, 0.1612, 0.0644], ["S", 0.8217, 0.8291, 0.0052], ["S", 0.8225, 0.828, 0.1254], ["W", 0.3229, 0.4947, 0.0644], ["S", 0.988, 0.1604, 0.0053], ["S", 0.9902, 0.1623, 0.1246], ["W", 0.4878, 0.8274, 0.0659], ["S", 0.1562, 0.4944, 0.0046], ["S", 0.157, 0.4957, 0.1245], ["W", 0.4893, 0.3277, 0.0646], ["S", 0.1562, 0.9949, 0.0045], ["S", 0.1562, 0.995, 0.1244], ["W", 0.6562, 0.6618, 0.0651], ["S", 0.3229, 0.3279, 0.0044], ["S", 0.323, 0.328, 0.124], ["W", 0.8218, 0.9941, 0.0657], ["S", 0.4903, 0.6631, 0.0051], ["S", 0.4884, 0.6606, 0.1248], ["W", 0.6554, 0.1615, 0.0662], ["S", 0.3235, 0.8286, 0.0049], ["S", 0.3203, 0.8275, 0.1248], ["W", 0.823, 0.4952, 0.0646], ["S", 0.4902, 0.1609, 0.0053], ["S", 0.4881, 0.1617, 0.1251], ["W", 0.9889, 0.8284, 0.0647], ["S", 0.656, 0.4953, 0.0048], ["S", 0.6558, 0.4945, 0.1245], ["W", 0.9896, 0.3288, 0.0649], ["S", 0.6535, 0.9944, 0.0073], ["S", 0.6552, 0.9943, 0.1261], ["O", 0.0951, 0.0991, 0.2334], ["O", 0.116, 0.0522, 0.6144], ["O", 0.1813, 0.347, 0.6684], ["Si", 0.9676, 0.0138, 0.5889], ["O", 0.6561, 0.0667, 0.64], ["Si", 0.3996, 0.6487, 0.7735], ["O", 0.1976, 0.7851, 0.8712], ["O", 0.9837, 0.1361, 0.5388], ["O", 0.8999, 0.8226, 0.2598], ["Si", 0.1963, 0.0027, 0.6557], ["O", 0.1991, 0.7637, 0.3923], ["O", 0.5272, 0.4885, 0.8891], ["O", 0.3564, 0.576, 0.2945], ["O", 0.1305, 0.1225, 0.4485], ["O", 0.7513, 0.01, 0.7224], ["O", 0.1852, 0.0254, 0.7986], ["Si", 0.4339, 0.4938, 0.2714], ["O", 0.79, 0.6337, 0.331], ["Si", 0.7965, 0.0884, 0.6688], ["Si", 0.7867, 0.1544, 0.4214], ["Hf", 0.3906, 0.5458, 0.3689], ["Si", 0.0403, 0.6488, 0.5225], ["Si", 0.3748, 0.2119, 0.5338], ["O", 0.3433, 0.1098, 0.2371], ["Si", 0.1239, 0.2116, 0.4951], ["O", 0.0126, 0.5512, 0.8228], ["O", 0.8162, 0.3756, 0.759], ["Si", 0.4591, 0.2757, 0.7041], ["O", 0.8193, 0.2108, 0.4806], ["O", 0.0559, 0.1913, 0.7528], ["Si", 0.0897, 0.6096, 0.4104], ["Si", 0.7108, 0.8427, 0.3971], ["O", 0.6168, 0.3066, 0.6917], ["O", 0.1753, 0.7926, 0.7707], ["O", 0.9134, 0.2455, 0.6825], ["Hf", 0.2874, 0.2014, 0.3922], ["O", 0.7045, 0.0133, 0.5481], ["O", 0.476, 0.3105, 0.5793], ["O", 0.1089, 0.3395, 0.4713], ["O", 0.4295, 0.4332, 0.4277], ["O", 0.8776, 0.4502, 0.6581], ["Si", 0.775, 0.4266, 0.7064], ["O", 0.7437, 0.9932, 0.4202], ["O", 0.4901, 0.6179, 0.8152], ["Si", 0.3469, 0.4668, 0.6721], ["O", 0.0756, 0.4379, 0.7447], ["O", 0.5455, 0.7347, 0.3875], ["O", 0.7096, 0.7619, 0.7439], ["O", 0.5608, 0.5812, 0.2308], ["O", 0.7047, 0.5782, 0.8108], ["O", 0.2395, 0.1543, 0.3191], ["Si", 0.959, 0.4103, 0.7889], ["O", 0.7888, 0.579, 0.7166], ["Si", 0.5956, 0.2272, 0.356], ["O", 0.7207, 0.37, 0.3315], ["O", 0.9485, 0.5489, 0.3776], ["O", 0.3275, 0.346, 0.2424], ["O", 0.3234, 0.052, 0.5457], ["Si", 0.8869, 0.8012, 0.3213], ["O", 0.3424, 0.1315, 0.6765], ["O", 0.2261, 0.8908, 0.6263], ["O", 0.1701, 0.521, 0.3962], ["O", 0.7599, 0.0093, 0.9108], ["O", 0.5013, 0.2739, 0.3899], ["O", 0.8764, 0.0318, 0.6323], ["O", 0.2637, 0.896, 0.3043], ["Si", 0.8811, 0.4234, 0.5975], ["O", 0.514, 0.1179, 0.3113], ["Si", 0.1935, 0.8872, 0.3601], ["O", 0.451, 0.9456, 0.2311], ["O", 0.9094, 0.6712, 0.5151], ["O", 0.5986, 0.8118, 0.6214], ["Si", 0.1657, 0.6943, 0.8185], ["O", 0.0577, 0.5787, 0.4703], ["Si", 0.5941, 0.945, 0.5959], ["Si", 0.7776, 0.9352, 0.86], ["O", 0.0953, 0.9256, 0.7039], ["Si", 0.5452, 0.6626, 0.5917], ["O", 0.3965, 0.1565, 0.8861], ["Si", 0.0617, 0.3062, 0.7116], ["Si", 0.2532, 0.1814, 0.2587], ["O", 0.722, 0.7705, 0.8747], ["O", 0.9438, 0.2785, 0.8234], ["Si", 0.6585, 0.8748, 0.7559], ["Si", 0.0941, 0.3511, 0.4091], ["O", 0.8028, 0.8751, 0.3449], ["Si", 0.1015, 0.888, 0.7636], ["O", 0.7418, 0.4109, 0.5726], ["Si", 0.3917, 0.0169, 0.2712], ["O", 0.9375, 0.0343, 0.8389], ["O", 0.9329, 0.2584, 0.3915], ["O", 0.2769, 0.6432, 0.808], ["O", 0.6763, 0.9289, 0.8144], ["O", 0.7726, 0.7816, 0.44], ["O", 0.0336, 0.853, 0.351], ["O", 0.277, 0.0184, 0.3966], ["Si", 0.5516, 0.3976, 0.4454], ["Hf", 0.7587, 0.721, 0.5095], ["O", 0.9411, 0.7929, 0.7822], ["O", 0.192, 0.7867, 0.5315], ["Hf", 0.3201, 0.2043, 0.8272], ["Si", 0.6212, 0.4488, 0.5652], ["Si", 0.8389, 0.1638, 0.5363], ["Si", 0.7877, 0.6772, 0.7621], ["O", 0.2012, 0.3291, 0.3743], ["O", 0.6477, 0.5888, 0.5968], ["O", 0.3949, 0.5578, 0.6193], ["O", 0.4818, 0.4612, 0.3268], ["O", 0.4406, 0.9044, 0.5768], ["O", 0.5673, 0.7018, 0.532], ["O", 0.4575, 0.2487, 0.4795], ["O", 0.6597, 0.1663, 0.3977], ["Si", 0.7903, 0.5128, 0.3652], ["Si", 0.6125, 0.6171, 0.8489], ["O", 0.7098, 0.489, 0.42], ["Si", 0.2956, 0.906, 0.5701], ["O", 0.3532, 0.5429, 0.7257], ["O", 0.4364, 0.276, 0.7652], ["O", 0.6197, 0.4936, 0.5046], ["O", 0.2511, 0.2524, 0.534], ["O", 0.8845, 0.8747, 0.5575], ["O", 0.4919, 0.8013, 0.7461], ["O", 0.0195, 0.5486, 0.5716], ["O", 0.449, 0.4032, 0.678], ["O", 0.8776, 0.2785, 0.5803], ["Si", 0.03, 0.1923, 0.8151], ["O", 0.1832, 0.268, 0.8417], ["H", 0.4427, 0.858, 0.2421], ["H", 0.6513, 0.6525, 0.2435], ["H", 0.9631, 0.9175, 0.2471], ["H", 0.0756, 0.1405, 0.2041], ["H", 0.1648, 0.7337, 0.9029], ["H", 0.8049, 0.1103, 0.9098], ["H", 0.375, 0.065, 0.898], ["H", 0.575, 0.4739, 0.9176]]}, "structure_after_r2scan": {"lattice_angstrom": [[10.97, 0.0, 0.0], [-5.485, 9.5, 0.0], [0.0, 0.0, 26.042]], "sites_fractional": [["W", 0.0904, 0.5616, 0.0636], ["S", 0.7577, 0.2284, 0.0035], ["S", 0.7572, 0.2284, 0.1237], ["W", 0.2575, 0.8954, 0.0635], ["S", 0.9245, 0.5625, 0.0033], ["S", 0.9238, 0.5617, 0.1239], ["W", 0.0917, 0.062, 0.0635], ["S", 0.7578, 0.729, 0.0035], ["S", 0.7578, 0.7285, 0.124], ["W", 0.2576, 0.3953, 0.0632], ["S", 0.925, 0.0615, 0.0038], ["S", 0.9247, 0.0621, 0.1239], ["W", 0.4236, 0.7279, 0.0642], ["S", 0.0906, 0.3952, 0.0031], ["S", 0.0914, 0.395, 0.1239], ["W", 0.4248, 0.2288, 0.0626], ["S", 0.0908, 0.8952, 0.0032], ["S", 0.0916, 0.8957, 0.1241], ["W", 0.5909, 0.5622, 0.0637], ["S", 0.2572, 0.2284, 0.0027], ["S", 0.2594, 0.2292, 0.1229], ["W", 0.7571, 0.8949, 0.0638], ["S", 0.4244, 0.5625, 0.0033], ["S", 0.4234, 0.5607, 0.1239], ["W", 0.5906, 0.0609, 0.0635], ["S", 0.2573, 0.7281, 0.0035], ["S", 0.2567, 0.7287, 0.124], ["W", 0.7577, 0.3956, 0.0634], ["S", 0.4244, 0.061, 0.0028], ["S", 0.4246, 0.0627, 0.123], ["W", 0.9245, 0.7289, 0.0637], ["S", 0.5919, 0.3968, 0.0029], ["S", 0.5905, 0.3948, 0.1236], ["W", 0.9247, 0.2287, 0.0636], ["S", 0.5888, 0.8924, 0.0041], ["S", 0.5907, 0.895, 0.1244], ["O", 0.1184, 0.1261, 0.2347], ["O", 0.1327, 0.0791, 0.6152], ["O", 0.2005, 0.3605, 0.6716], ["Si", 0.9848, 0.0387, 0.5892], ["O", 0.6736, 0.0912, 0.64], ["Si", 0.4141, 0.6809, 0.7684], ["O", 0.2181, 0.8118, 0.8725], ["O", 0.0006, 0.162, 0.5394], ["O", 0.9198, 0.8504, 0.2606], ["Si", 0.2183, 0.038, 0.6576], ["O", 0.216, 0.7912, 0.3939], ["O", 0.5225, 0.4886, 0.8759], ["O", 0.3764, 0.6015, 0.2949], ["O", 0.1476, 0.1492, 0.4496], ["O", 0.7719, 0.0408, 0.7227], ["O", 0.2079, 0.0611, 0.8027], ["Si", 0.4567, 0.5215, 0.2717], ["O", 0.8114, 0.6622, 0.3317], ["Si", 0.8154, 0.115, 0.6685], ["Si", 0.8062, 0.1819, 0.4219], ["Hf", 0.411, 0.574, 0.369], ["Si", 0.0576, 0.6738, 0.5237], ["Si", 0.391, 0.2395, 0.5339], ["O", 0.3645, 0.1341, 0.238], ["Si", 0.1412, 0.2389, 0.4958], ["O", 0.0338, 0.5776, 0.8233], ["O", 0.8373, 0.405, 0.7595], ["Si", 0.4791, 0.3125, 0.706], ["O", 0.8373, 0.2374, 0.4814], ["O", 0.0639, 0.2072, 0.7563], ["Si", 0.1084, 0.6365, 0.4114], ["Si", 0.7302, 0.8704, 0.3976], ["O", 0.6366, 0.3421, 0.6941], ["O", 0.1884, 0.8235, 0.7731], ["O", 0.9359, 0.2708, 0.6816], ["Hf", 0.3076, 0.2288, 0.3931], ["O", 0.7214, 0.0369, 0.5483], ["O", 0.4936, 0.3364, 0.5795], ["O", 0.1279, 0.3675, 0.472], ["O", 0.4497, 0.462, 0.428], ["O", 0.8959, 0.4734, 0.6587], ["Si", 0.7974, 0.4584, 0.7075], ["O", 0.7642, 0.021, 0.421], ["O", 0.5026, 0.6379, 0.8067], ["Si", 0.3613, 0.4925, 0.6703], ["O", 0.0943, 0.4571, 0.7467], ["O", 0.5648, 0.7634, 0.3883], ["O", 0.728, 0.7898, 0.7399], ["O", 0.5844, 0.6113, 0.2319], ["O", 0.724, 0.6071, 0.8073], ["O", 0.2663, 0.185, 0.3199], ["Si", 0.9777, 0.4351, 0.7902], ["O", 0.8224, 0.6161, 0.7158], ["Si", 0.6148, 0.2537, 0.3562], ["O", 0.7396, 0.3969, 0.3317], ["O", 0.967, 0.5735, 0.3787], ["O", 0.3521, 0.3736, 0.2423], ["O", 0.3369, 0.0789, 0.5455], ["Si", 0.9069, 0.83, 0.322], ["O", 0.3635, 0.1716, 0.6762], ["O", 0.2505, 0.9265, 0.6287], ["O", 0.1899, 0.5489, 0.3971], ["O", 0.7401, 0.0156, 0.9103], ["O", 0.5212, 0.3011, 0.3903], ["O", 0.8892, 0.0516, 0.632], ["O", 0.2801, 0.9224, 0.3061], ["Si", 0.898, 0.4473, 0.5983], ["O", 0.5329, 0.1415, 0.3124], ["Si", 0.2113, 0.9152, 0.3618], ["O", 0.4665, 0.9632, 0.234], ["O", 0.9253, 0.6939, 0.516], ["O", 0.6075, 0.832, 0.6202], ["Si", 0.1842, 0.724, 0.8195], ["O", 0.0783, 0.6068, 0.4714], ["Si", 0.6097, 0.9695, 0.5959], ["Si", 0.7775, 0.9508, 0.8614], ["O", 0.1208, 0.9647, 0.7068], ["Si", 0.5571, 0.6842, 0.5898], ["O", 0.4252, 0.1994, 0.8877], ["Si", 0.0787, 0.3242, 0.7141], ["Si", 0.2777, 0.2094, 0.2592], ["O", 0.7186, 0.7828, 0.8735], ["O", 0.9547, 0.3015, 0.8252], ["Si", 0.6762, 0.9012, 0.7536], ["Si", 0.1144, 0.3791, 0.4095], ["O", 0.8211, 0.9028, 0.3453], ["Si", 0.1222, 0.9258, 0.7669], ["O", 0.759, 0.4365, 0.5737], ["Si", 0.4098, 0.0395, 0.2724], ["O", 0.9418, 0.0556, 0.8446], ["O", 0.9529, 0.2859, 0.3923], ["O", 0.2981, 0.6781, 0.8056], ["O", 0.6873, 0.9477, 0.8125], ["O", 0.7925, 0.8086, 0.4401], ["O", 0.0523, 0.884, 0.3529], ["O", 0.2961, 0.0462, 0.3985], ["Si", 0.5704, 0.4241, 0.4453], ["Hf", 0.777, 0.7462, 0.5093], ["O", 0.9586, 0.8327, 0.783], ["O", 0.2062, 0.8133, 0.5346], ["Hf", 0.3414, 0.2442, 0.8308], ["Si", 0.639, 0.4745, 0.5655], ["Si", 0.8552, 0.1879, 0.5368], ["Si", 0.811, 0.7117, 0.7604], ["O", 0.2212, 0.3563, 0.3751], ["O", 0.664, 0.6152, 0.5964], ["O", 0.4049, 0.5739, 0.6153], ["O", 0.5036, 0.4896, 0.3277], ["O", 0.4583, 0.9347, 0.5761], ["O", 0.5836, 0.7247, 0.5303], ["O", 0.4716, 0.2751, 0.4792], ["O", 0.68, 0.1953, 0.3986], ["Si", 0.8097, 0.5398, 0.3655], ["Si", 0.6192, 0.634, 0.843], ["O", 0.7292, 0.5162, 0.4204], ["Si", 0.3126, 0.9359, 0.5715], ["O", 0.3611, 0.5816, 0.7189], ["O", 0.4505, 0.3095, 0.7666], ["O", 0.6384, 0.5177, 0.5047], ["O", 0.2683, 0.2811, 0.535], ["O", 0.9027, 0.9011, 0.5568], ["O", 0.5112, 0.8336, 0.7419], ["O", 0.0364, 0.5715, 0.5721], ["O", 0.4747, 0.4442, 0.6804], ["O", 0.8924, 0.3014, 0.5811], ["Si", 0.0376, 0.2113, 0.819], ["O", 0.191, 0.2898, 0.8454], ["H", 0.4577, 0.8757, 0.2453], ["H", 0.6767, 0.6794, 0.2443], ["H", 0.9848, 0.944, 0.2473], ["H", 0.089, 0.1792, 0.2139], ["H", 0.2108, 0.7653, 0.9047], ["H", 0.7852, 0.1166, 0.9123], ["H", 0.4093, 0.1159, 0.9054], ["H", 0.5619, 0.4566, 0.9024]]}, "definitions": "The barrier for holes is the channel's valence edge less the insulator's, and that for electrons is the insulator's conduction edge less the channel's. By our own rule, the glass's valence edge passes over one filled level for every 20 anions, which in oxides usually puts it 0.2 to 0.7 eV under the highest, and with nitrogen can put it further. Its conduction edge passes over up to as many empty levels that are spread over fewer than ten atoms.", "run_times": ["r²SCAN and HSE06 on the channel in our DFT code, 2 runs (3 to 12 atoms): 22 to 28 s each on 16 vCPUs (AMD EPYC, Intel Xeon).", "melt, quench and vibrations of the glass with PET-MAD, 6 runs (114 atoms): 2,569 to 2,647 s each on 4 vCPUs (AMD EPYC).", "r²SCAN relaxation of the glass in our DFT code, 6 runs (114 atoms): 123 to 323 s each on 16 vCPUs (AMD EPYC, Intel Xeon).", "levels of the glass in our DFT code, once with HSE06 and twice with dielectric-dependent PBE0, 6 runs (114 atoms): 223 to 369 s each on 16 vCPUs (AMD EPYC, Intel Xeon).", "melt and quench of the film with PET-MAD, 16 runs (135 atoms): 1,842 to 2,416 s each on 4 vCPUs (AMD EPYC).", "relaxation of the sheet on the film with PET-MAD and D3, 16 runs (171 atoms): 439 to 982 s each on 4 vCPUs (AMD EPYC).", "r²SCAN+rVV10 relaxation of the stack in our DFT code, 16 runs (171 atoms): 60 to 138 s each on 16 vCPUs (AMD EPYC, Intel Xeon)."]}